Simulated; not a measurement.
{"formula": "Ba2Fe2O5", "space_group": "P4/mmm", "property": "electric field gradients and quadrupole couplings", "method": {"name": "r²SCAN+U (U = 2.5 eV on Fe)", "program": "dft", "known_error": "In our tests on 74 crystals, none a known magnet or with a U, 83 quadrupole couplings lay typically 10% from the measured ones, but small ones can be far off, and in four salts with nearly degenerate d orbitals Fe's Mössbauer splittings were mostly 1.6 to 3 times too large."}, "notes": ["The gradients are for atoms at rest. Vzz is the tensor's principal value of largest size. A coupling is the size of eQVzz/h, for the isotope's tabulated quadrupole moment Q (Stone, IAEA, INDC(NDS)-0833, 2021). A site's number counts its element's sites in the structure's order.", "The gradients are those of the magnetic state, whose order, uneven filling of the orbitals or slight distortion can give a site a gradient or an asymmetry that the structure's symmetry forbids. Where it makes a site's atoms differ, the largest is given. An NQR line leaves out the hyperfine field of that order, which would split it.", "The remaining notes are on the crystal's structure and ground state.", "In our tests on oxides, the gap in r²SCAN with a U missed measured ones by 0.5 eV on average, and was about as often too wide as too narrow.", "r²SCAN+U can choose the wrong magnetic order, or give one to a crystal that really has none."], "caution": "Some of these results are doubtful; see the notes after them.", "values": {"sites": {"Ba1": {"Vzz_1e21_V_per_m2": -1.54, "asymmetry": 0.0, "isotope": "137Ba", "quadrupole_coupling_size_MHz": 8.79, "highest_NQR_line_MHz": 4.4}, "Ba2": {"Vzz_1e21_V_per_m2": -21.9, "asymmetry": 0.0, "isotope": "137Ba", "quadrupole_coupling_size_MHz": 125, "highest_NQR_line_MHz": 62.5}, "Fe": {"Vzz_1e21_V_per_m2": 5.78, "asymmetry": 0.0}, "O1": {"Vzz_1e21_V_per_m2": 6.68, "asymmetry": 0.0, "Vzz_axis": "along c (towards a neighbouring Fe)", "isotope": "17O", "quadrupole_coupling_size_MHz": 4.13, "highest_NQR_line_MHz": 1.24}, "O2": {"Vzz_1e21_V_per_m2": 6.87, "asymmetry": 0.97, "Vzz_axis": "at right angles to c (towards a neighbouring Fe)", "isotope": "17O", "quadrupole_coupling_size_MHz": 4.25, "highest_NQR_line_MHz": 1.13}}}, "structure": {"cell": {"a": 3.983, "c": 8.133}, "sites": [["Ba", "1a", 0, 0, 0], ["Ba", "1b", 0, 0, 0.5], ["Fe", "2h", 0.5, 0.5, 0.2322], ["O", "1c", 0.5, 0.5, 0], ["O", "4i", 0, 0.5, 0.2706]], "relaxed_in": "r²SCAN+U (U = 2.5 eV on Fe)", "starting_structure": "a calculated one from the Materials Project"}, "ground_state": {"method": "r²SCAN+U", "program": "dft", "energy_above_hull_meV_per_atom": 44, "magnetic_order": "antiferromagnetic"}, "notes_on_the_results": {"notes": ["By Löwdin's projections, O1's p orbital along the axis of Vzz holds 1.61 electrons, and the two across it 1.73 each on average; O2's p orbital along the axis of Vzz holds 1.62 electrons, and the two across it 1.73 each on average. These counts move charge from anions to cations, so they compare only between sites with like neighbours, and to about 0.03 electron. In our tests an imbalance of under 0.2 electron followed the gradient poorly.", "Where the asymmetry is near 1, Vzz's sign and axis say little.", "The remaining notes are on the crystal's structure and ground state.", "The crystal lies 44 meV per atom above another structure of this formula, one from the Materials Project in space group P2_1/c."]}, "run_times": {"this_property": ["r²SCAN+U single point with electric field gradients (18 atoms, 150 k-points, spin-polarised): 46 s on 4 vCPUs (AMD EPYC).", "r²SCAN+U single point (18 atoms, 150 k-points, spin-polarised): 58 s on 4 vCPUs (AMD EPYC).", "Together these used 6.9 vCPU-minutes."]}}